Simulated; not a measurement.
{"formula": "KCl", "space_group": "Fm-3m", "property": "Seebeck coefficient against doping and temperature", "of": {"carriers": "holes"}, "method": {"name": "Boltzmann equation at a constant relaxation time, on r²SCAN's bands with spin–orbit coupling and without rVV10", "program": "The DFT code and BoltzTraP2 26.3.1", "known_error": "In our only tests with gaps over 1 eV in r²SCAN, on three oxides and TiCoSb, whose gaps reach 2.2 eV, it fell short of all 14 measured coefficients, typically by a third."}, "notes": ["BoltzTraP2 interpolated the bands from 55 k-points that symmetry leaves distinct, and misses further points near the edges by about 1 meV.", "Each mass is that of one parabolic band with as many holes and the same conductivity or Seebeck coefficient.", "While one sign of carrier conducts, the coefficient depends on how the relaxation time changes with energy, and not on its length. The second set of values has scattering in proportion to the density of states, which in doped crystals missed measurements by more, nearly always falling short, and sometimes had the wrong sign.", "Doping only moves the Fermi level in the static crystal's bands, which is crude at 10²¹ per cm³. Phonon drag and polarons are left out, and whether the crystal can be so doped or so heated isn't calculated.", "The remaining notes are on the crystal's structure and ground state.", "The gap of a halide in r²SCAN+rVV10 is typically 25 to 35% too narrow, by our tests."], "caution": "Some of these results are doubtful; see the notes after them.", "values": {"net_doping_per_cm3": [1e+18, 1e+19, 1e+20, 1e+21], "seebeck_coefficient_microvolt_per_K": {"300 K": [694, 496, 302, 138], "600 K": [819, 621, 424, 238], "900 K": [884, 686, 488, 295]}, "seebeck_coefficient_with_scattering_by_density_of_states_microvolt_per_K": {"300 K": [622, 424, 231, 69], "600 K": [726, 528, 331, 146], "900 K": [797, 599, 401, 210]}, "conductivity_over_relaxation_time_1e18_per_ohm_m_s": {"300 K": [0.0079, 0.079, 0.78, 6.9], "600 K": [0.0061, 0.061, 0.6, 5.7], "900 K": [0.0047, 0.047, 0.46, 4.5]}, "fermi_level_below_the_valence_band_top_eV": {"300 K": [-0.14, -0.08, -0.02, 0.06], "600 K": [-0.36, -0.24, -0.12, 0.01], "900 K": [-0.61, -0.43, -0.25, -0.06]}, "conductivity_mass_in_electron_masses": {"300 K": [3.6, 3.6, 3.6, 4.1], "600 K": [4.6, 4.7, 4.7, 5.0], "900 K": [6.1, 6.1, 6.1, 6.3]}, "seebeck_mass_in_electron_masses": {"300 K": [4.7, 4.8, 4.8, 5.5], "600 K": [6.2, 6.2, 6.3, 6.7], "900 K": [6.9, 6.9, 6.9, 7.0]}, "highest_power_factor_over_relaxation_time_1e10_W_per_m_K2_s": {"300 K": 13, "600 K": 32, "900 K": 39}, "doping_at_that_power_factor_per_cm3": {"300 K": 1e+21, "600 K": 1e+21, "900 K": 1e+21}, "seebeck_coefficient_at_that_power_factor_microvolt_per_K": {"300 K": 138, "600 K": 238, "900 K": 295}, "gap_of_these_bands_eV": 5.89}, "structure": {"cell": {"a": 6.235}, "sites": [["K", "4a", 0, 0, 0], ["Cl", "4b", 0.5, 0.5, 0.5]], "relaxed_in": "r²SCAN+rVV10", "starting_structure": "a measured one from the Crystallography Open Database"}, "ground_state": {"method": "r²SCAN+rVV10", "program": "dft", "energy_above_hull_meV_per_atom": 0, "magnetic_order": "none"}, "notes_on_the_results": {"notes": ["The bands have a gap of 5.89 eV, against a gap of 5.93 eV without spin–orbit coupling. Without spin–orbit coupling the ground state has a narrower gap, of 5.82 eV, but these bands' own was kept.", "Within 0.3 eV of their top, the valence bands have maxima at Γ (one valley, shared by 2 bands) and at Γ (one valley, 0.12 eV lower).", "The highest power factor is sought among the dopings of 10¹⁷ to 10²¹ per cm³ that give the coefficient the carriers' own sign, and leave the Fermi level within 0.5 eV of the gap. At 300, 600 and 900 K it is still rising at one of those limits.", "The remaining notes are on the crystal's structure and ground state.", "Learned potentials relaxed some other structures of this formula and put them higher, and DFT didn't calculate them, so one may still be lower."]}, "run_times": {"this_property": ["r²SCAN single point, 2 runs (2 atoms): 4 s (5×5×5 k-mesh) and 5 s (9×9×9 k-mesh) on 4 vCPUs (AMD EPYC).", "r²SCAN single point with band energies, 2 runs (2 atoms, 5×5×5 k-mesh): 4 s (bands at 45 k-points) and 4 s (bands at 2 k-points) on 4 vCPUs (AMD EPYC).", "r²SCAN+SOC single point with band energies, 3 runs (2 atoms, 5×5×5 k-mesh): from 6 s (bands at 10 k-points) to 7 s (bands at 30 k-points) on 4 vCPUs (Intel Xeon), summing to 20 s.", "BoltzTraP2, band interpolation and Boltzmann transport (2 atoms, 4 bands, 55 irreducible k-points): 6 s on 4 vCPUs (AMD EPYC).", "BoltzTraP2, band interpolation and search for valleys (2 atoms, 4 bands, 55 irreducible k-points): 3 s on 4 vCPUs (AMD EPYC).", "Together these used 3.1 vCPU-minutes."]}}